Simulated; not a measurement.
{"formula": "MnRh4ZnGa2", "space_group": "P4/mmm", "property": "electric field gradients and quadrupole couplings", "method": {"name": "r²SCAN", "program": "dft", "known_error": "In our tests on 74 crystals, none a known magnet or with a U, 83 quadrupole couplings lay typically 10% from the measured ones, but small ones can be far off, and in four salts with nearly degenerate d orbitals Fe's Mössbauer splittings were mostly 1.6 to 3 times too large."}, "notes": ["The gradients are for atoms at rest. Vzz is the tensor's principal value of largest size. A coupling is the size of eQVzz/h, for the isotope's tabulated quadrupole moment Q (Stone, IAEA, INDC(NDS)-0833, 2021). A site's number counts its element's sites in the structure's order.", "The remaining notes are on the crystal's structure and ground state.", "r²SCAN can give a metal moments that are too large, or that the real one lacks, and can choose the wrong order."], "caution": "Some of these results are doubtful; see the notes after them.", "values": {"sites": {"Mn": {"Vzz_1e21_V_per_m2": 0.15, "asymmetry": 0.14, "isotope": "55Mn", "quadrupole_coupling_size_MHz": 1.23, "highest_NQR_line_MHz": 0.367}, "Rh": {"Vzz_1e21_V_per_m2": 0.75, "asymmetry": 0.82}, "Zn": {"Vzz_1e21_V_per_m2": -0.02}, "Ga1": {"Vzz_1e21_V_per_m2": -1.18, "asymmetry": 0.15, "Vzz_axis": "along c", "isotope": "69Ga", "quadrupole_coupling_size_MHz": 4.87, "highest_NQR_line_MHz": 2.45}, "Ga2": {"Vzz_1e21_V_per_m2": 1.22, "asymmetry": 0.14, "Vzz_axis": "along c", "isotope": "69Ga", "quadrupole_coupling_size_MHz": 5.05, "highest_NQR_line_MHz": 2.53}}}, "structure": {"cell": {"a": 4.241, "c": 6.003}, "sites": [["Mn", "1a", 0, 0, 0], ["Rh", "4i", 0, 0.5, 0.2521], ["Zn", "1d", 0.5, 0.5, 0.5], ["Ga", "1b", 0, 0, 0.5], ["Ga", "1c", 0.5, 0.5, 0]], "relaxed_in": "r²SCAN", "starting_structure": "a calculated one from the Open Quantum Materials Database"}, "ground_state": {"method": "r²SCAN", "program": "dft", "energy_above_hull_meV_per_atom": 0, "magnetic_order": "antiferromagnetic"}, "notes_on_the_results": {"notes": ["By Löwdin's projections, Ga1's p orbital along the axis of Vzz holds 0.83 electrons, and the two across it 0.83 each on average; Ga2's p orbital along the axis of Vzz holds 0.82 electrons, and the two across it 0.82 each on average. These counts move charge from anions to cations, so they compare only between sites with like neighbours, and to about 0.03 electron. In our tests an imbalance of under 0.2 electron followed the gradient poorly.", "At Mn, Rh and Zn, a coarser mesh of k-points may change the gradient by up to a quarter, or by 0.04 × 10²¹ V/m² where it is small.", "At Zn the asymmetry comes out as 0.63, and 67Zn's coupling and highest NQR line as 0.072 and 0.02 MHz. Only Vzz is given as a value, and it shows only that the gradient is near zero, since in a metal so small a one may be mostly the k-mesh's noise.", "The gradients are those of the magnetic state, whose order, uneven filling of the orbitals or slight distortion can give a site a gradient or an asymmetry that the structure's symmetry forbids. Where it makes a site's atoms differ, the largest is given. Vzz runs from +0.57 to +0.75 at Rh. An NQR line leaves out the hyperfine field of that order, which would split it.", "Where the asymmetry is near 1, Vzz's sign and axis say little."]}, "run_times": {"this_property": ["r²SCAN single point with electric field gradients, 2 runs (16 atoms, spin-polarised): 33 s (384 k-points) and 49 s (864 k-points) on 16 vCPUs (AMD EPYC).", "r²SCAN single point (16 atoms, 384 k-points, spin-polarised): 38 s on 16 vCPUs (AMD EPYC).", "Together these used 32 vCPU-minutes."]}}